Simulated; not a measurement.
{"material": "Ruddlesden–Popper Sr₄Ti₃O₁₀ with 1 Sn for Ti in 2 formula units, stress-free", "wanted": "its permittivity, soft modes and gap, as a capacitor's dielectric", "series": ["Ruddlesden–Popper Sr₄Ti₃O₁₀ with 1 M for Ti in 2 formula units, stress-free: M changes", "Ruddlesden–Popper Sr₄Ti₃O₁₀ with n times 1 Sn for Ti, in the lowest arrangement found, stress-free: the share changes"], "method": "Plane-wave PAW DFT in VASP 6.6.1 (a patched build, r10), at 0 K and without spin, in a neutral periodic cell, Sr₈Ti₅SnO₂₀. It has a cutoff of 600 eV, mostly the GW potentials, a correction for Pulay stress, and 16 k-points, moved a quarter of a step off Γ. The learned potential PET-MAD relaxed all 2 distinct arrangements of the added and missing atoms. It then searched for distortions from 35 shaken starts, and PBEsol relaxed its lowest 2 minima and went on from the lowest. Each functional relaxed the atoms and the lattice itself, and went on downhill wherever a vibration at Γ was unstable, alone or with a strain, whose stiffness was taken from the learned potential. So only distortions with this cell's period were tried. Force constants are by central differences: along all 99 directions in PBEsol, and along the soft and polar ones (23 in r²SCAN+rVV10 and 23 in the LDA) in the others, with PBEsol's between the rest. Optical permittivities and Born charges are by perturbation theory, which VASP doesn't have for meta-GGAs. So each permittivity that is labelled r²SCAN+rVV10 has that functional's structure and forces, but PBEsol's optical part and Born charges on that structure. For fields of 1 MV/cm, the atoms are relaxed at fixed strain under the field's forces on their zero-field Born charges, with the symmetry that the field leaves. Gaps are on a finer mesh through Γ. A hybrid's is for the r²SCAN+rVV10 structure, as PBEsol's gap there plus the hybrid's change from it on a coarse mesh. The dielectric-dependent hybrid is PBE0 with its share of exact exchange set to 1 over PBEsol's mean optical permittivity there.", "definitions": "Permittivities are relative and at fixed strain, for one domain with classical ions at 0 K, and have no part from moving walls, hopping defects or carriers. a, b and c are the conventional axes of the ideal Ruddlesden–Popper structure, as this cell deforms them. Where it shears them, values along a, b and c are along the three perpendicular directions that lie nearest to them. A mean is a third of the trace. A numerical range is for every force constant being 0.1 eV/Å² stiffer or softer, and a permittivity is given as over a value where a direction that carries a dipole is too flat to resolve. The permittivity between two fields is the change in electric displacement over the change in field, each applied to the relaxed cell. An axis's soft mode is the lowest transverse vibration that gives at least a tenth of the ions' permittivity along it, or else the one that gives most. Where several give about a tenth, a slight change in the forces can change which that is. A negative frequency is an imaginary one. A polar distortion is one that allows a polarisation which the ions on their ideal sites wouldn't, and may be only a dopant's off-centring. Shifts are from the nearest ideal sites, less the anions' mean shift. Their polarisation has no part from the electrons, and includes that of the atoms that move around a dopant or vacancy, which isn't ferroelectricity. Space groups hold within 0.012 Å, and coordinations are Hoppe's effective ones. A cell's framework is the bonds of the cations on Ti's sites, up to 1.3 times each one's mean length. The cell counts as its phase while it keeps most of the ideal framework's bonds, gains few others, and keeps roughly its shape, so it may be tilted, distorted, or rebuilt around a dopant.", "known_errors": ["Against measurements, where the first method is judged by marks that were set beforehand. In these checks alone, a cell with any polar distortion counts as having a 1/ε of 0, since none of the measured crystals is ferroelectric.", "1/ε of titanates and KTaO₃ at room temperature, in r²SCAN+rVV10, PBEsol and the LDA: 5 values are off by a mean 46%, 61% and 32%, or with signs −43%, −61% and −12% (mark 20%). That misses. Scored again afterwards, with each polar cell's own permittivity: 5 values are off by a mean 36%, 42% and 32%, or with signs −33%, −41% and −12%.", "1/ε of rutile, titanates and BaZrO₃ under 50 K, in r²SCAN+rVV10, PBEsol and the LDA: 6 values are off by a mean 32%, 49% and 31%, or with signs −27%, −49% and −2.7% (mark 20%). That misses.", "1/ε between undoped oxides or their axes, in r²SCAN+rVV10, PBEsol and the LDA: 20 changes are off by 23%, 24% and 26% of their mean size (mark 50%); the sign is right in 20, 20 and 20 of 20 (mark 80%). That passes. Scored again afterwards, with each polar cell's own permittivity: 20 changes are off by 24%, 26% and 26% of their mean size; the sign is right in 20, 19 and 20 of 20.", "1/ε with doping or alloying, in rutile, perovskites and MgO, where Al in rutile has only a sign, in r²SCAN+rVV10, PBEsol and the LDA: 7 changes are off by 132%, 122% and 136% of their mean size (mark 50%); the sign is right in 8, 5 and 7 of 10 (mark 80%). That misses. Scored again afterwards, with each polar cell's own permittivity: 7 changes are off by 62%, 72% and 63% of their mean size; the sign is right in 8, 6 and 7 of 10.", "Whether a crystal, alloy or strained film is ferroelectric when cold, in r²SCAN+rVV10, PBEsol and the LDA: it's right in 17, 15 and 17 of 19 (mark 80%). That passes.", "SrTiO₃'s permittivity between ±1 MV/cm at room temperature, from a fit that is probably extrapolated, and which of two directions in rutile a field lowers more, in r²SCAN+rVV10, PBEsol and the LDA: 1 value is off by 39%, 54% and 17%, or with signs 39%, 54% and 17% (mark 30%); the sign is right in 1, 1 and 1 of 1 (mark 100%). That misses.", "Undoped oxides' soft modes at room temperature, in r²SCAN+rVV10, PBEsol and the LDA: 11 values are off by a mean 17%, 27% and 15%, or with signs −14%, −27% and −9% (mark 15%). That misses.", "Undoped oxides' lattice constants at room temperature, in r²SCAN+rVV10, PBEsol and the LDA: 12 values are off by a mean 0.2%, 0.3% and 1.2%, or with signs −0.2%, −0.3% and −1.2% (mark 0.5%). That passes.", "Undoped oxides' optical permittivity, which for the first method is PBEsol's on its structure, in r²SCAN+rVV10, PBEsol and the LDA: 7 values are off by a mean 15%, 16% and 15%, or with signs 15%, 16% and 15% (mark 10%). That misses.", "Undoped oxides' gaps, mostly optical ones, in HSE06, the dielectric-dependent hybrid, r²SCAN+rVV10, PBEsol and the LDA: 18 values are off by a mean 8%, 6%, 29%, 42% and 40%, or with signs −2.6%, 3.0%, −29%, −42% and −40% (mark 10%); 11 changes are off by 38%, 20%, 38%, 48% and 43% of their mean size (mark 50%); the sign is right in 10, 11, 10, 9 and 10 of 11 (mark 80%). That passes.", "A ferroelectric cell's permittivity is that of one frozen domain. So a dopant or strain that makes it more polar can lower it here, and yet raise it at room temperature, by bringing the Curie point nearer. No such permittivity has a check against measurements.", "A finer k-mesh moved a soft mode's force constant by up to 0.1 eV/Å² in rutile, anatase and SrTiO₃, which is about 3% of a permittivity of 100, and 30% of one of 1,000. Equivalent axes can differ by as much. Four cases were repeated whole on finer meshes, which moved their gaps by under 1%.", "In the first 63 repeats in Quantum ESPRESSO, with other potentials, PBEsol's 1/ε differed by a median 3%. Soft crystals differed more: KTaO₃'s permittivity was about 330 here and 2,500 there, and BaO's 109 and 75.", "A doped cell is one arrangement, and not an average over them. So the arrangement, and the cell's shape, can decide the sign of a change, and of a trend with the share.", "The learned potential slightly favours polar forms. Of the first 135 cells that were searched again from another seed, two ended lower, by 1 and 4 meV per formula unit. "], "static_permittivity_along_a_b_c": {"r²SCAN+rVV10": [118, 118, 39.3], "PBEsol": [150, 149, 43.0], "LDA": [92.2, 92.2, 35.1]}, "mean_static_permittivity": {"r²SCAN+rVV10": 91.6, "PBEsol": 114, "LDA": 73.2}, "optical_permittivity_along_a_b_c": {"PBEsol on the r²SCAN+rVV10 structure": [5.36, 5.36, 5.2], "PBEsol": [5.36, 5.36, 5.21], "LDA": [5.36, 5.36, 5.21]}, "along a (the most polarisable axis in PBEsol)": {"static_permittivity's_numerical_range": {"r²SCAN+rVV10": [111, 126], "PBEsol": [138, 164], "LDA": [87.7, 97.3]}, "permittivity_between_fields_of_±1_MV_per_cm": {"r²SCAN+rVV10": 94.7, "PBEsol": 110, "LDA": 83.7}, "polarisation_gained_in_each_field_uC_per_cm2": {"r²SCAN+rVV10": [8.3, 8.3], "PBEsol": [9.67, 9.67], "LDA": [7.32, 7.32]}, "energy_stored_in_each_field_J_per_cm3": {"r²SCAN+rVV10": [3.72, 3.72], "PBEsol": [4.21, 4.21], "LDA": [3.5, 3.5]}}, "soft_mode_along_a_b_c_per_cm": {"r²SCAN+rVV10": [105, 111, 141], "PBEsol": [79, 78, 133], "LDA": [128, 126, 145]}, "its_share_of_the_ions'_permittivity": {"r²SCAN+rVV10": [0.18, 0.17, 0.23], "PBEsol": [0.17, 0.19, 0.29], "LDA": [0.49, 0.47, 0.15]}, "the_cell's_lowest_and_highest_optical_vibration_per_cm": {"PBEsol": [26, 800]}, "gap_eV": {"r²SCAN+rVV10": 2.35, "PBEsol": 1.94, "LDA": 1.94, "HSE06": 3.49, "dielectric-dependent hybrid": 3.66}, "dielectric-dependent_hybrid's_share_of_exact_exchange": 0.188, "space_group": {"r²SCAN+rVV10": "C2/m", "PBEsol": "C2/m", "LDA": "C2/m"}, "a_b_c_A": {"r²SCAN+rVV10": [3.906, 3.906, 28.327], "PBEsol": [3.901, 3.901, 28.268], "LDA": [3.863, 3.863, 28.018]}, "angles_deg": {"r²SCAN+rVV10": [90.0, 90.0, 90.0], "PBEsol": [90.0, 90.0, 90.0], "LDA": [90.0, 90.0, 90.0]}, "volume_per_formula_unit_A3": {"r²SCAN+rVV10": 216.08, "PBEsol": 215.13, "LDA": 209.09}, "mean_polar_shift_of_Ti_along_a_b_c_A": {"r²SCAN+rVV10": [0.0, 0.0, 0.0], "PBEsol": [0.0, 0.0, 0.0], "LDA": [0.0, 0.0, 0.0]}, "mean_angle_at_the_anions_that_join_octahedra_deg": {"r²SCAN+rVV10": 173.8, "PBEsol": 173.2, "LDA": 172.9}, "what_explains_them_in_r²SCAN+rVV10": {"by_element": {"Sr": {"mean_bond_A": 2.698, "shortest_bond_A": 2.471, "coordination": 9.8, "largest_shift_A": 0.06, "mean_PBEsol_born_charge_along_a_b_c_e": [2.45, 2.46, 2.68]}, "Ti": {"mean_bond_A": 1.955, "shortest_bond_A": 1.933, "coordination": 6.0, "largest_shift_A": 0.09, "mean_PBEsol_born_charge_along_a_b_c_e": [6.83, 6.84, 5.97]}, "Sn": {"mean_bond_A": 2.035, "shortest_bond_A": 2.033, "coordination": 6.0, "largest_shift_A": 0.0, "mean_PBEsol_born_charge_along_a_b_c_e": [5.01, 5.02, 4.67]}, "O": {"largest_shift_A": 0.35, "mean_PBEsol_born_charge_along_a_b_c_e": [-2.94, -2.94, -2.8]}}, "framework's_bonds": {"ideal": 36, "lost": 0, "new": 0}, "valence_edge": {"over_the_mean_potential_at_the_oxygen_cores_eV": 122.01, "elements'_shares": {"O": 0.98}}, "conduction_edge": {"over_the_mean_potential_at_the_oxygen_cores_eV": 124.37, "elements'_shares": {"Ti": 0.95}}}, "changes": {"from": "Ruddlesden–Popper Sr₄Ti₃O₁₀, stress-free", "1000 over the mean static permittivity": {"r²SCAN+rVV10": 5.5, "PBEsol": 6.8, "LDA": 7.0, "methods_agree_on_the_sign": "yes"}, "the permittivity between fields of ±1 MV/cm along the most polarisable axis": {"r²SCAN+rVV10": -52.3, "PBEsol": -62.0, "LDA": -51.3, "methods_agree_on_the_sign": "yes"}, "the gap, in eV": {"r²SCAN+rVV10": 0.08, "PBEsol": 0.07, "LDA": 0.06, "HSE06": 0.09, "dielectric-dependent hybrid": 0.21, "methods_agree_on_the_sign": "yes"}}, "r²SCAN+rVV10_structure": {"cell_A": [[3.906, 3.906, 0.0], [3.906, -3.906, 0.0], [-1.953, -1.953, -14.163]], "fractional_positions": {"Sr": "0.2028 0.5000 0.4057; 0.0714 0.5000 0.1428; 0.7031 0.0000 0.4063; 0.2969 0.0000 0.5937; 0.5714 0.0000 0.1429; 0.4286 0.0000 0.8571; 0.7972 0.5000 0.5943; 0.9286 0.5000 0.8572", "Ti": "0.3583 0.5000 0.7167; 0.1407 0.0000 0.2813; 0.8593 0.0000 0.7187; 0.0000 0.0000 0.0000; 0.6417 0.5000 0.2833", "Sn": "0.5000 0.5000 0.0000", "O": "0.1134 0.2463 0.7196; 0.1061 0.7464 0.7196; 0.2901 0.5000 0.5802; 0.4280 0.5000 0.8560; 0.3938 0.2463 0.2804; 0.6135 0.2536 0.7196; 0.2096 0.0000 0.4193; 0.7904 0.0000 0.5807; 0.0705 0.0000 0.1410; 0.9295 0.0000 0.8590; 0.1993 0.2879 0.0000; 0.3865 0.7464 0.2804; 0.6062 0.7537 0.7196; 0.2879 0.8007 0.0000; 0.8866 0.7537 0.2804; 0.8939 0.2536 0.2804; 0.7099 0.5000 0.4198; 0.5720 0.5000 0.1440; 0.8007 0.7121 0.0000; 0.7121 0.1993 0.0000"}}, "run_times": ["a search with the learned potential PET-MAD (34 atoms): 126 s on 16 vCPUs (AMD EPYC).", "PBEsol relaxation in VASP, 3 runs (34 atoms): 511 to 849 s each on 32 vCPUs (AMD EPYC, Intel Xeon).", "PBEsol forces on displaced atoms in VASP, 6 runs (34 atoms): 931 to 2,170 s each on 32 vCPUs (AMD EPYC, Intel Xeon).", "r²SCAN+rVV10 relaxation in VASP (34 atoms): 1,654 s on 32 vCPUs (AMD EPYC).", "PBEsol permittivity and Born charges by perturbation theory in VASP, 2 runs (34 atoms): 2,613 to 3,750 s each on 32 vCPUs (Intel Xeon).", "r²SCAN+rVV10 forces on displaced atoms in VASP, 9 runs (34 atoms): 720 to 1,398 s each on 32 vCPUs (AMD EPYC, Intel Xeon).", "r²SCAN+rVV10 relaxation under constant forces in VASP (34 atoms): 1,575 s on 32 vCPUs (AMD EPYC).", "r²SCAN+rVV10 levels on a fine mesh in VASP (34 atoms): 263 s on 32 vCPUs (Intel Xeon).", "PBEsol relaxation under constant forces in VASP (34 atoms): 825 s on 32 vCPUs (AMD EPYC).", "PBEsol levels on a fine mesh in VASP, 2 runs (34 atoms): 188 to 307 s each on 32 vCPUs (AMD EPYC, Intel Xeon).", "LDA relaxation in VASP (34 atoms): 491 s on 32 vCPUs (AMD EPYC).", "LDA forces on displaced atoms in VASP, 3 runs (34 atoms): 425 to 1,362 s each on 32 vCPUs (AMD EPYC, Intel Xeon).", "LDA permittivity and Born charges by perturbation theory in VASP (34 atoms): 2,935 s on 32 vCPUs (AMD EPYC).", "LDA relaxation under constant forces in VASP (34 atoms): 1,010 s on 32 vCPUs (AMD EPYC).", "LDA levels on a fine mesh in VASP (34 atoms): 298 s on 32 vCPUs (AMD EPYC).", "HSE06 single point in VASP (34 atoms): 1,515 s on 32 vCPUs (AMD EPYC).", "dielectric-dependent hybrid single point in VASP (34 atoms): 1,145 s on 32 vCPUs (Intel Xeon)."]}